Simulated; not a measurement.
{"formula": "BaIn2P2", "space_group": "P6_3/mmc", "property": "surface energy and band edges", "of": {"face": "(1 0 -1 1)", "termination": "half a plane of BaIn2, with In at 0.55 Å beneath it as cut"}, "method": {"name": "r²SCAN+rVV10 on a slab, with HSE06 for the band edges that are marked so", "program": "dft", "known_error": "In our tests on ten faces, ionisation energies were on average 0.4 eV off in HSE06 and 0.8 in r²SCAN, and up to 1.1 and 1.7 too low (MgO), and seven faces' affinities 0.3 and 0.4 eV off on average, and up to 0.9 and 1.2; the surface energy is untested."}, "notes": ["The band edges given are the crystal's own.", "The surface stress is rough: in our test on one face of a metal, it went from 0.8 to 1.9 N/m with the mesh and the thickness.", "The cut leaves half of one plane on each side, and a face that ends in a whole plane can have very different values.", "The cut breaks 6.4 Ba–P (3.20 Å) and 5.1 In–P (2.65 Å) bonds per nm², for the two new faces together.", "The slab is bare and stoichiometric. A learned potential (PET-OMat) chose its cut and starting positions, from which r²SCAN+rVV10 relaxed it, with its middle held. A reconstruction may have been missed."], "caution": "Some of these results are doubtful; see the notes after them.", "values": {"surface_energy_J_per_m2": 0.89, "ionisation_energy_eV": 2.44, "electron_affinity_eV": 1.88, "ionisation_energy_hse06_eV": 2.47, "electron_affinity_hse06_eV": 1.68, "work_function_eV": 2.77, "gap_at_face_eV": 0.0, "tensile_surface_stress_averaged_over_directions_N_per_m": 0.1, "outer_atoms_move_out_from_slab_middle_A": {"In": -0.7, "Ba": 0.06}}, "structure": {"cell": {"a": 4.177, "c": 18.349}, "sites": [["Ba", "2a", 0, 0, 0], ["In", "4f", "1/3", "2/3", 0.1743], ["P", "4f", "1/3", "2/3", 0.6148]], "relaxed_in": "r²SCAN+rVV10", "starting_structure": "a guess, made by putting other elements into another crystal's structure, and relaxing or resizing it with learned potentials", "slab": {"atoms": 100, "thickness_A": 17.7, "surface_cell": {"a": 8.35, "b": 18.82, "gamma": 83.6}}}, "ground_state": {"method": "r²SCAN+rVV10", "program": "dft", "energy_above_hull_meV_per_atom": 6, "magnetic_order": "none"}, "notes_on_the_results": {"notes": ["The face has states of its own at the Fermi level. Moments or a larger reconstruction could open a gap and lower the energy.", "In the slab's middle the Fermi level lies 0.3 eV under the crystal's gap. In a thick crystal, charge would pass between the face and the inside and bend the bands, so the ionisation energy and the affinity may be too low by about as much.", "HSE06 was run on a mesh that is coarse for a slab with no gap, so its band edges are less sure.", "Another cut of this face, which the learned potential puts about as low or lower, wasn't calculated to the end or failed a check.", "The remaining notes are on the crystal's structure and ground state.", "The crystal lies 6 meV per atom above another structure of this formula, a measured one (COD 2017325) in space group P2_1/m.", "At its size, the gap in r²SCAN+rVV10 is typically 20 to 40% too narrow, by our tests, and can be under half the real one."]}, "run_times": {"this_property": ["The learned potential PET-OMat, first guess at the structure, which DFT may not use (10 atoms): 9 s on 4 vCPUs (AMD EPYC).", "The learned potential PET-OMat, screening and relaxations of candidate slabs, 3 runs (at most 128 atoms): from 43 s (1 face) to 8.7 min (14 faces) on 16 vCPUs (AMD EPYC), summing to 12 min.", "r²SCAN+rVV10 relaxation in a fixed cell, 10 runs (cell with vacuum): from 22 s (20 atoms, 24 k-points, 6 steps) to 2.1 min (100 atoms, 10 k-points, 6 steps) on 16 vCPUs, summing to 10 min.", "r²SCAN+rVV10 single point, 16 runs: from 9 s (20 atoms, 56 k-points) to 9.8 min (100 atoms, 21 k-points, cell with vacuum) on 16 vCPUs, summing to 21 min.", "r²SCAN+rVV10 single point, 3 runs: from 10 s to 14 s (both of those: 20 atoms, 12 k-points, cell with vacuum) on 4 vCPUs (AMD EPYC), summing to 37 s.", "HSE06 single point with band energies (10 atoms, 98 k-points, bands at 2 k-points): 32 s on 16 vCPUs (Intel Xeon).", "r²SCAN+rVV10 single point with band energies (10 atoms, 98 k-points, bands at 1 k-point): 6 s on 4 vCPUs (AMD EPYC).", "r²SCAN+rVV10 single point with band energies, 2 runs (40 atoms, 28 k-points, bands at 26 k-points, cell with vacuum): 36 s to 1.8 min each on 16 vCPUs.", "HSE06 single point, 4 runs (cell with vacuum): from 32 s (20 atoms, 12 k-points) to 5.6 min (60 atoms, 6 k-points) on 16 vCPUs (AMD EPYC), summing to 8.0 min.", "Together these used 14 vCPU-hours.", "These runs were for 5 cuts of its faces together."]}}